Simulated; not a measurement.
{"formula": "Ta2AlC", "space_group": "P6_3/mmc", "property": "the optical frequencies, with the atoms that move in each", "method": {"name": "lattice dynamics at Γ, starting from the crystal as relaxed in r²SCAN+D3", "program": "our DFT code", "run_in": "r²SCAN+D3", "as_run": ["Our DFT code calculated the vibrations at Γ by perturbation theory in r²SCAN+D3, for the relaxed crystal."], "in_general": "The harmonic frequencies at the zone centre of the primitive cell are calculated in the ground state's own method and magnetic order, for a metal or an insulator. They leave out the longitudinal shift, anharmonicity and the rest of the zone, so they can't show that a crystal is stable. Against 15 or more crystals' measurements, r²SCAN's and HSE06's highest frequency was typically 2 or 3% off, more if soft. Our DFT code gives the force constants, or VASP the forces on displaced atoms, from which our own scripts take them. The scripts impose the crystal's symmetry and the acoustic sum rule, and find the modes."}, "notes": ["Our DFT code calculated the vibrations at Γ by perturbation theory in r²SCAN+D3, for the relaxed crystal."], "structure": {"cell": {"a": 3.063, "c": 13.873}, "sites": [["Ta", "4f", "1/3", "2/3", 0.5908], ["Al", "2c", "1/3", "2/3", 0.25], ["C", "2a", 0, 0, 0]], "relaxed_in": "r²SCAN+D3", "starting_structure": "a calculated one from the Materials Project"}, "values": {"lowest_optical_vibration_at_Γ_in_cm⁻¹": 67, "highest_vibration_at_Γ_without_the_longitudinal_shift_in_cm⁻¹": 675}, "notes_on_the_results": {"notes": ["Optical vibrations at Γ in cm⁻¹, each with the element that has the largest share of its kinetic energy: 67 (×2, 97% Ta), 100 (97% Ta), 115 (×2, 89% Ta), 134 (×2, 100% Ta), 175 (93% Ta), 197 (×2, 93% Al), 198 (×2, 89% Al), 204 (100% Ta), 355 (93% Al), 367 (93% Al), 645 (97% C), 646 (97% C), 674 (×2, 97% C), 675 (×2, 97% C).", "Each element's frequency in cm⁻¹, if one of its atoms moved in every primitive cell, all in step, with the other atoms held, as a root mean square over sites and directions: Ta 147, Al 255 and C 655. That leaves out the forces between an atom and its own copies, the nearest 3.1 Å away, so an atom that moved alone could be far faster. The root mean square of all the frequencies at Γ, with the three acoustic ones as zero, is 366 cm⁻¹."]}, "run_times": {"this_calculation": ["Our DFT code, r²SCAN+D3 DFPT Γ-point phonons with their ground state (8 atoms, 1,024 k-points): 1.8 min on 16 vCPUs (AMD EPYC)."]}}